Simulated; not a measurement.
{"material": "Cd(0001) on MgSiN₂(100) (β-NaFeO₂ structure)", "family": "metal films on covalent crystals", "design": {"metal": "Cd(0001)", "substrate": "MgSiN2(100)"}, "interface": "Cd(0001) on MgSiN₂(100) (β-NaFeO₂ structure)", "metal_structure": "hcp", "model": "A clean film on a clean face, at 0 K. It is strained to a common cell with at least six of its atoms to a layer, and never to a smaller one or a multiple of that, even where the two lattices match, so it usually meets the face at many different sites. The work of adhesion is the work to part them, or twice the metal's surface energy if that is less. The contact angle follows from it by the Young–Dupré equation.", "method": "r²SCAN+rVV10 with PAW at 450 eV, in the DFT code. The learned potential PET-MAD searched for the face's reconstruction and the film's placing, and DFT relaxed the lowest that it found, with the ceramic's lower half held and the film's outer layers rigid. There is no dipole correction. Each material's crystal and surface energy, and an insulator's band edges, were calculated once beforehand, and aren't among this design's timed runs.", "check_against_measurements": {"summary": "This method failed its check. The work of adhesion was compared with published wetting, mostly read at second hand. Nearly all is of liquid drops, whose works were divided by 0.78, the median ratio of the liquids' measured tensions to the calculated surface energies. On 27 pairs, changes were 0.65 J/m² off, where 0.45 was allowed and predicting none gives 0.61, and the values were 0.7 J/m² too high on average, perhaps because the measured faces were oxidised. Changes of metal on one crystal were 0.44 off, against 0.70, and changes of crystal 0.92, against 0.36. The angle was not scored, and the height and the barrier are unchecked. Only six of the listed crystals were compared, and no film of Sb, Bi or a compound.", "properties": {}}, "known_limit": "The work to part is the strained film's, while the metal's surface energy is the unstrained one. The contact angle, the cap on the work of adhesion and any interface energy therefore mix the two, and may be biased where the strain changes the film's area by over 5%, as it does in this cell. The size of that bias wasn't calculated.", "work_of_adhesion_J_per_m2": 0.92, "work_to_part_J_per_m2": 1.16, "work_to_part_before_sides_relax_J_per_m2": 1.79, "work_to_part_by_PET_MAD_J_per_m2": 0.89, "given_back_as_sides_relax_J_per_m2": {"film": 0.21, "ceramic": 0.43}, "contact_angle_degrees": 0, "metal_surface_energy_J_per_m2": 0.46, "ceramic_surface_energy_mean_of_both_faces_J_per_m2": 2.28, "first_layer_above_highest_ceramic_atom_angstrom": 2.64, "first_layer_to_nearest_ceramic_atom": {"Cd–N": {"least_angstrom": 2.24, "mean_angstrom": 3.26, "film_atoms": 14, "film_atoms_near_the_least": 5, "near_means_within_angstrom": 0.35}, "Cd–Mg": {"least_angstrom": 3.04, "mean_angstrom": 3.54, "film_atoms": 14, "film_atoms_near_the_least": 5, "near_means_within_angstrom": 0.35}, "Cd–Si": {"least_angstrom": 2.66, "mean_angstrom": 3.57, "film_atoms": 14, "film_atoms_near_the_least": 3, "near_means_within_angstrom": 0.35}}, "in_the_top_angstrom_of_a_cell_of_the_bare_face": "3 N, 2 Mg and 2 Si", "area_angstrom2": 96.2, "film_principal_strains": [-0.0318, -0.0698], "angle_as_laid_between_film_shortest_in_plane_bond_and_face_shortest_repeat_degrees": 29.0, "k_mesh": [5, 2, 1], "electron_barrier_with_HSE06_edges_eV": 3.4, "ceramic_HSE06_gap_on_its_mesh_eV": 5.58, "barrier_range_over_the_middle_atoms_eV": 0.58, "barrier_definition": "The bulk's HSE06 conduction edge, lined up on the electrostatic potential at the slab's middle atoms, less the slab's r²SCAN+rVV10 Fermi level. The range is the span of those atoms' line-ups. That span is between single sites of a thin, relaxed slab, and isn't the mean's error. In 173 test designs the innermost atoms alone moved the mean by at most about 0.25 eV.", "bulk_HSE06_and_r2SCAN_edges_seconds_on_16_CPUs": 57, "crystals": ["MgSiN₂ is indexed in Pna21, with a = 5.263 Å, b = 6.444 Å, c = 4.979 Å, as DFT relaxed it. It started from the Materials Project's entry mp-3677, which PET-MAD relaxed first."], "structure_relaxed_by_PET_MAD": {"cell_angstrom": [[0.0, 4.979, 0.0], [-19.332, 0.0, 0.0], [0.0, 0.0, 31.88]], "elements": ["N", "N", "N", "Mg", "Mg", "Mg", "Si", "Si", "Si", "N", "N", "N", "N", "N", "N", "Si", "Si", "Si", "Mg", "Mg", "Mg", "N", "N", "N", "N", "N", "N", "Mg", "Mg", "Mg", "Si", "Si", "Si", "N", "N", "N", "N", "N", "N", "Si", "Si", "Si", "Mg", "Mg", "Mg", "N", "N", "N", "N", "N", "N", "Mg", "Mg", "Mg", "Si", "Si", "Si", "N", "N", "N", "N", "N", "N", "Si", "Si", "Si", "Mg", "Mg", "Mg", "N", "N", "N", "N", "N", "N", "Mg", "Mg", "Mg", "Si", "Si", "Si", "N", "N", "N", "N", "N", "N", "Si", "Si", "Si", "Mg", "Mg", "Mg", "N", "N", "N", "Cd", "Cd", "Cd", "Cd", "Cd", "Cd", "Cd", "Cd", "Cd", "Cd", "Cd", "Cd", "Cd", "Cd", "Cd", "Cd", "Cd", "Cd", "Cd", "Cd", "Cd", "Cd", "Cd", "Cd", "Cd", "Cd", "Cd", "Cd", "Cd", "Cd", "Cd", "Cd", "Cd", "Cd", "Cd", "Cd", "Cd", "Cd", "Cd", "Cd", "Cd", "Cd", "Cd", "Cd", "Cd", "Cd", "Cd", "Cd", "Cd", "Cd", "Cd", "Cd", "Cd", "Cd", "Cd", "Cd"], "positions_angstrom": [[-5.499, 4.513, 5.5], [-11.943, 4.513, 5.5], [-18.387, 4.513, 5.5], [-5.625, 2.503, 5.537], [-12.069, 2.503, 5.537], [-18.513, 2.503, 5.537], [-2.481, 2.601, 6.056], [-8.925, 2.601, 6.056], [-15.369, 2.601, 6.056], [-2.608, 4.218, 5.852], [-9.052, 4.218, 5.852], [-15.496, 4.218, 5.852], [-3.867, 1.714, 6.28], [-10.311, 1.714, 6.28], [-16.755, 1.714, 6.28], [-4.124, 4.934, 6.349], [-10.567, 4.934, 6.349], [-17.011, 4.934, 6.349], [-0.771, 4.92, 6.391], [-7.215, 4.92, 6.391], [-13.659, 4.92, 6.391], [-0.985, 2.024, 6.592], [-7.428, 2.024, 6.592], [-13.872, 2.024, 6.592], [-4.21, 4.555, 8.116], [-10.654, 4.555, 8.116], [-17.098, 4.555, 8.116], [-4.063, 2.438, 8.281], [-10.506, 2.438, 8.281], [-16.95, 2.438, 8.281], [-0.795, 2.505, 8.318], [-7.239, 2.505, 8.318], [-13.683, 2.505, 8.318], [-0.62, 4.223, 8.411], [-7.064, 4.223, 8.411], [-13.508, 4.223, 8.411], [-5.841, 1.727, 8.925], [-12.285, 1.727, 8.925], [-18.729, 1.727, 8.925], [-5.635, 0.001, 9.025], [-12.079, 0.001, 9.025], [-18.523, 0.001, 9.025], [-2.43, 4.919, 9.099], [-8.874, 4.919, 9.099], [-15.318, 4.919, 9.099], [-2.22, 2.043, 9.228], [-8.664, 2.043, 9.228], [-15.108, 2.043, 9.228], [-5.459, 4.539, 10.728], [-11.886, 4.542, 10.732], [-18.35, 4.545, 10.732], [-5.668, 2.432, 10.865], [-12.098, 2.427, 10.885], [-18.55, 2.437, 10.874], [-2.411, 2.491, 10.928], [-8.849, 2.487, 10.943], [-15.322, 2.497, 10.923], [-2.607, 4.218, 11.036], [-9.04, 4.216, 11.054], [-15.519, 4.223, 11.026], [-3.846, 1.731, 11.534], [-10.271, 1.729, 11.563], [-16.742, 1.74, 11.575], [-4.032, 0.007, 11.631], [-10.465, 0.005, 11.662], [-16.93, 0.012, 11.653], [-0.806, 4.918, 11.75], [-7.241, 4.91, 11.772], [-13.712, 4.929, 11.694], [-0.996, 2.059, 11.874], [-7.432, 2.061, 11.901], [-13.907, 2.058, 11.828], [-4.224, 4.516, 13.326], [-10.661, 4.516, 13.379], [-17.116, 4.529, 13.362], [-4.035, 2.423, 13.491], [-10.466, 2.425, 13.549], [-16.909, 2.416, 13.581], [-0.874, 2.465, 13.595], [-7.305, 2.457, 13.632], [-13.745, 2.461, 13.538], [-0.643, 4.203, 13.726], [-7.063, 4.2, 13.773], [-13.553, 4.206, 13.633], [-5.838, 1.709, 14.212], [-12.287, 1.722, 14.068], [-18.761, 1.718, 14.232], [-5.617, 0.014, 14.231], [-12.141, 0.05, 14.13], [-18.543, 0.013, 14.241], [-2.452, -0.053, 14.41], [-8.888, -0.047, 14.444], [-15.328, -0.048, 14.424], [-2.299, 2.013, 14.421], [-8.717, 2.016, 14.496], [-15.114, 2.017, 14.482], [-1.386, 4.577, 17.667], [0.123, 7.033, 16.595], [-4.318, 4.579, 16.804], [-2.723, 7.093, 16.624], [-7.071, 4.525, 17.683], [-5.751, 7.084, 16.601], [-9.881, 4.63, 17.806], [-8.641, 7.107, 16.744], [-12.51, 4.527, 16.755], [-11.448, 7.066, 17.834], [-15.161, 4.561, 17.905], [-14.248, 7.084, 16.548], [-17.789, 4.493, 16.832], [-16.732, 7.041, 18.147], [-2.435, 5.706, 20.811], [-0.995, 8.177, 20.71], [-5.023, 5.642, 19.563], [-3.527, 8.111, 19.369], [-7.62, 5.577, 20.745], [-6.086, 8.085, 20.808], [-10.468, 5.58, 20.786], [-8.999, 8.023, 20.188], [-13.232, 5.614, 19.87], [-11.884, 8.085, 20.818], [-16.082, 5.636, 20.841], [-14.674, 8.11, 20.575], [0.427, 5.668, 19.783], [-17.558, 8.158, 20.842], [-0.853, 4.725, 23.595], [0.528, 7.214, 23.595], [-3.615, 4.725, 23.595], [-2.234, 7.214, 23.595], [-6.376, 4.725, 23.595], [-4.996, 7.214, 23.595], [-9.138, 4.725, 23.595], [-7.757, 7.214, 23.595], [-11.9, 4.725, 23.595], [-10.519, 7.214, 23.595], [-14.661, 4.725, 23.595], [-13.28, 7.214, 23.595], [-17.423, 4.725, 23.595], [-16.042, 7.214, 23.595], [-2.234, 5.554, 26.38], [-0.853, 8.044, 26.38], [-4.995, 5.554, 26.38], [-3.615, 8.044, 26.38], [-7.757, 5.554, 26.38], [-6.376, 8.044, 26.38], [-10.519, 5.554, 26.38], [-9.138, 8.044, 26.38], [-13.28, 5.554, 26.38], [-11.9, 8.044, 26.38], [-16.042, 5.554, 26.38], [-14.661, 8.044, 26.38], [0.528, 5.554, 26.38], [-17.423, 8.044, 26.38]]}, "structure_relaxed_by_DFT": {"cell_angstrom": [[0.0, 4.979, 0.0], [-19.332, 0.0, 0.0], [0.0, 0.0, 31.88]], "elements": ["N", "N", "N", "Mg", "Mg", "Mg", "Si", "Si", "Si", "N", "N", "N", "N", "N", "N", "Si", "Si", "Si", "Mg", "Mg", "Mg", "N", "N", "N", "N", "N", "N", "Mg", "Mg", "Mg", "Si", "Si", "Si", "N", "N", "N", "N", "N", "N", "Si", "Si", "Si", "Mg", "Mg", "Mg", "N", "N", "N", "N", "N", "N", "Mg", "Mg", "Mg", "Si", "Si", "Si", "N", "N", "N", "N", "N", "N", "Si", "Si", "Si", "Mg", "Mg", "Mg", "N", "N", "N", "N", "N", "N", "Mg", "Mg", "Mg", "Si", "Si", "Si", "N", "N", "N", "N", "N", "N", "Si", "Si", "Si", "Mg", "Mg", "Mg", "N", "N", "N", "Cd", "Cd", "Cd", "Cd", "Cd", "Cd", "Cd", "Cd", "Cd", "Cd", "Cd", "Cd", "Cd", "Cd", "Cd", "Cd", "Cd", "Cd", "Cd", "Cd", "Cd", "Cd", "Cd", "Cd", "Cd", "Cd", "Cd", "Cd", "Cd", "Cd", "Cd", "Cd", "Cd", "Cd", "Cd", "Cd", "Cd", "Cd", "Cd", "Cd", "Cd", "Cd", "Cd", "Cd", "Cd", "Cd", "Cd", "Cd", "Cd", "Cd", "Cd", "Cd", "Cd", "Cd", "Cd", "Cd"], "positions_angstrom": [[-5.499, 4.513, 5.5], [-11.943, 4.513, 5.5], [-18.387, 4.513, 5.5], [-5.625, 2.503, 5.537], [-12.069, 2.503, 5.537], [-18.513, 2.503, 5.537], [-2.481, 2.601, 6.056], [-8.925, 2.601, 6.056], [-15.369, 2.601, 6.056], [-2.608, 4.218, 5.852], [-9.052, 4.218, 5.852], [-15.496, 4.218, 5.852], [-3.867, 1.714, 6.28], [-10.311, 1.714, 6.28], [-16.755, 1.714, 6.28], [-4.124, 4.934, 6.349], [-10.567, 4.934, 6.349], [-17.011, 4.934, 6.349], [-0.771, 4.92, 6.391], [-7.215, 4.92, 6.391], [-13.659, 4.92, 6.391], [-0.985, 2.024, 6.592], [-7.428, 2.024, 6.592], [-13.872, 2.024, 6.592], [-4.21, 4.555, 8.116], [-10.654, 4.555, 8.116], [-17.098, 4.555, 8.116], [-4.063, 2.438, 8.281], [-10.506, 2.438, 8.281], [-16.95, 2.438, 8.281], [-0.795, 2.505, 8.318], [-7.239, 2.505, 8.318], [-13.683, 2.505, 8.318], [-0.62, 4.223, 8.411], [-7.064, 4.223, 8.411], [-13.508, 4.223, 8.411], [-5.841, 1.727, 8.925], [-12.285, 1.727, 8.925], [-18.729, 1.727, 8.925], [-5.635, 0.001, 9.025], [-12.079, 0.001, 9.025], [-18.523, 0.001, 9.025], [-2.43, 4.919, 9.099], [-8.874, 4.919, 9.099], [-15.318, 4.919, 9.099], [-2.22, 2.043, 9.228], [-8.664, 2.043, 9.228], [-15.108, 2.043, 9.228], [-5.458, 4.531, 10.722], [-11.883, 4.534, 10.73], [-18.346, 4.538, 10.726], [-5.663, 2.431, 10.858], [-12.092, 2.425, 10.877], [-18.543, 2.436, 10.867], [-2.409, 2.488, 10.923], [-8.846, 2.483, 10.941], [-15.321, 2.493, 10.92], [-2.603, 4.216, 11.031], [-9.037, 4.214, 11.055], [-15.516, 4.22, 11.023], [-3.846, 1.727, 11.528], [-10.268, 1.723, 11.561], [-16.739, 1.735, 11.572], [-4.03, -0.0, 11.623], [-10.464, -0.002, 11.663], [-16.928, 0.004, 11.651], [-0.799, 4.915, 11.741], [-7.237, 4.906, 11.77], [-13.71, 4.926, 11.685], [-0.991, 2.045, 11.853], [-7.424, 2.047, 11.89], [-13.899, 2.045, 11.814], [-4.227, 4.5, 13.305], [-10.661, 4.5, 13.374], [-17.12, 4.511, 13.345], [-4.048, 2.415, 13.487], [-10.471, 2.412, 13.547], [-16.92, 2.405, 13.58], [-0.869, 2.457, 13.57], [-7.295, 2.443, 13.619], [-13.741, 2.448, 13.522], [-0.636, 4.191, 13.699], [-7.056, 4.183, 13.761], [-13.549, 4.191, 13.613], [-5.839, 1.689, 14.229], [-12.289, 1.704, 14.065], [-18.77, 1.7, 14.228], [-5.603, -0.011, 14.233], [-12.138, 0.029, 14.137], [-18.532, -0.016, 14.26], [-2.445, -0.076, 14.369], [-8.883, -0.074, 14.432], [-15.334, -0.077, 14.397], [-2.301, 1.996, 14.387], [-8.715, 1.997, 14.469], [-15.117, 1.993, 14.453], [-1.423, 4.524, 17.615], [0.105, 7.029, 16.535], [-4.33, 4.556, 16.733], [-2.735, 7.067, 16.579], [-7.097, 4.526, 17.618], [-5.749, 7.07, 16.591], [-9.902, 4.59, 17.588], [-8.618, 7.081, 16.7], [-12.565, 4.509, 16.742], [-11.411, 7.039, 17.733], [-15.211, 4.512, 17.831], [-14.218, 7.06, 16.498], [-17.833, 4.48, 16.785], [-16.737, 7.006, 18.021], [-2.44, 5.672, 20.614], [-1.005, 8.144, 20.578], [-5.069, 5.667, 19.445], [-3.56, 8.112, 19.309], [-7.645, 5.614, 20.678], [-6.136, 8.117, 20.611], [-10.482, 5.604, 20.55], [-9.002, 8.056, 19.985], [-13.256, 5.65, 19.716], [-11.881, 8.127, 20.611], [-16.101, 5.646, 20.648], [-14.67, 8.115, 20.52], [0.41, 5.676, 19.624], [-17.573, 8.174, 20.628], [-0.863, 4.731, 23.352], [0.518, 7.221, 23.352], [-3.625, 4.731, 23.352], [-2.244, 7.221, 23.352], [-6.387, 4.731, 23.352], [-5.006, 7.221, 23.352], [-9.148, 4.731, 23.352], [-7.768, 7.221, 23.352], [-11.91, 4.731, 23.352], [-10.529, 7.221, 23.352], [-14.672, 4.731, 23.352], [-13.291, 7.221, 23.352], [-17.434, 4.731, 23.352], [-16.053, 7.221, 23.352], [-2.244, 5.561, 26.138], [-0.863, 8.05, 26.138], [-5.006, 5.561, 26.138], [-3.625, 8.05, 26.138], [-7.768, 5.561, 26.138], [-6.387, 8.05, 26.138], [-10.529, 5.561, 26.138], [-9.148, 8.05, 26.138], [-13.291, 5.561, 26.138], [-11.91, 8.05, 26.138], [-16.053, 5.561, 26.138], [-14.672, 8.05, 26.138], [0.518, 5.561, 26.138], [-17.433, 8.05, 26.138]]}, "work_of_adhesion_is_capped": "The calculated work to part is larger than the metal's own work of cohesion, so the work of adhesion is the latter. The work to part is the interface's, and a margin of under about 0.1 J/m² doesn't settle which would break first.", "notes_on_the_results": {"warnings": ["In every placing that PET-MAD tried, some atom left its layer, so this interface is not abrupt."]}, "run_times": ["search of a film's placings with PET-MAD (152 atoms): 262 s on 16 vCPUs (AMD EPYC).", "r²SCAN+rVV10 relaxation of a slab, 5 runs (56 to 152 atoms): 132 to 1,444 s each on 16 vCPUs (Intel Xeon).", "r²SCAN+rVV10 levels of a slab (152 atoms): 272 s on 16 vCPUs (Intel Xeon)."]}